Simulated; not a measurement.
{"formula": "Sr3Al2HfO9", "space_group": "P-3m1", "property": "Bader charges", "method": {"name": "r²SCAN, with Bader's analysis of the density", "program": "our DFT code", "known_error": "In our tests on over 100 crystals, our DFT code's and VASP's mean charges of an element differed by 0.01 e in the median, and by about 0.3 e at most, in perchlorates, where our DFT code's match a calculation with all the electrons."}, "notes": ["A Bader charge is not an oxidation state: in a salt it's usually smaller, and in an alloy it also counts how the atoms share the space.", "Our own script averages the atoms' charges, and gives any maximum of the density on a bond between two like atoms of a non-metal or metalloid to those atoms.", "Electrons between the atoms, as in an electride, count as an atom's unless the density has a maximum there.", "The values leave out spin–orbit coupling.", "The remaining notes are on the crystal's structure and ground state.", "r²SCAN can give a metal moments that are too large, or that the real one lacks, and can choose the wrong order."], "caution": "The crystal's structure or ground state is in some doubt; see the notes after the results.", "values": {"mean_charges_e": {"Sr": 1.62, "Al": 2.6, "Hf": 2.64, "O": -1.41}, "mean_basin_volumes_Å3": {"Sr": 15.5, "Al": 3.1, "Hf": 9.4, "O": 13.0}}, "structure": {"cell": {"a": 5.522, "c": 6.77}, "sites": [["Sr", "1a", 0, 0, 0], ["Sr", "2d", "1/3", "2/3", 0.3246], ["Al", "2d", "1/3", "2/3", 0.8375], ["Hf", "1b", 0, 0, 0.5], ["O", "3e", 0.5, 0, 0], ["O", "6i", 0.1733, 0.8267, 0.6784]], "relaxed_in": "r²SCAN", "starting_structure": "a calculated one from the Alexandria database"}, "ground_state": {"method": "r²SCAN", "program": "our DFT code", "energy_above_hull_meV_per_atom": 84, "magnetic_order": "ferromagnetic"}, "notes_on_the_results": {"notes": ["The remaining notes are on the crystal's structure and ground state.", "The ground state's Fermi level lies about 0.6 eV below a gap of about 5.2 eV, with 2 holes between them for every 15 atoms. The crystal's carriers and moments are those of holes in its anions' p bands. A functional without exact exchange spreads such holes too far, and so can a hybrid on the same symmetric structure. A real crystal would probably trap them, on single anions or in bonds between two, and not be a magnetic metal."]}, "run_times": {"this_property": ["Our DFT code, r²SCAN single point with Bader charges (15 atoms, 486 k-points, spin-polarised): 23 s on 16 vCPUs (AMD EPYC)."]}}